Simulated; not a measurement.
{"formula": "Mn3PtN", "space_group": "Pm-3m", "property": "optical response and colour of a metal", "method": {"name": "r²SCAN", "program": "dft", "known_error": "In our tests on 21 metals, its reflectance near 633 nm missed the measured one by 4 percentage points in the median, but by 19 to 28 in copper, TiN and AuAl₂, and in an earlier test by 38 in VN."}, "notes": ["The spectrum is that of independent particles, without local fields or spin–orbit coupling. The free electrons' damping isn't calculated, but taken as 0.1 eV. The transitions between bands are smeared by 0.1 eV, and their lifetimes, which would smooth peaks and dips, are left out.", "A reflectance is a flat surface's at normal incidence, and the colour is that of its mirror reflection in daylight. They and ε are means over polarisations. The film is free-standing and has that mean ε, and the sunlight is AM1.5G. The sphere is far smaller than the wavelength, and a value for a range is a mean over photon energy.", "These are the figures of the magnetic order that is given, and can change much with that order. The plasma energy and colour can be far off if the moments are false. Its magnetic order, with its orbitals, has less symmetry than the structure, and so adds to any difference between polarisations. Domains, or warmth, would average that part out.", "The lowest plasmon is taken as the first energy at which ε₁ rises through zero with an ε₂ under 2, or under 5 if that zero is sharp.", "The remaining notes are on the crystal's structure and ground state.", "r²SCAN can give a metal moments that are too large, or that the real one lacks, and can choose the wrong order.", "r²SCAN's large moments on Mn made several metals' volumes over 5% too large in our tests."], "caution": "The crystal's structure or ground state is in some doubt; see the notes after the results.", "values": {"unscreened_plasma_energy_of_free_electrons_eV": 2.39, "polarisation_of_plasmon_and_onset": "in the direction in which the crystal conducts best", "lowest_plasmon_eV": null, "interband_onset_eV": null, "reflectance_percent": {"450 nm": 49, "550 nm": 53, "633 nm": 53, "650 nm": 52}, "permittivity_at_633_nm": {"ε1": 7.6, "ε2": 23}, "interband_ε2": {"0.5 eV": 47, "0.75 eV": 28, "1 eV": 29, "1.25 eV": 21, "1.5 eV": 18, "2 eV": 23, "3 eV": 15, "5 eV": 8.7}, "colour_CIELAB": {"L*": 77, "a*": 2, "b*": 4, "C*": 4}, "sunlight_absorbed_by_an_opaque_piece_percent": 47, "daylight_through_a_10_nm_film_percent": 23, "width_of_hyperbolic_range_eV": null, "absorption_of_a_small_sphere_in_water_um2_per_um3": {"400 to 700 nm": 14, "700 to 1350 nm": 4.6}, "mean_interband_ε2_from_800_to_2500_nm": 26}, "structure": {"cell": {"a": 3.99}, "sites": [["Mn", "3c", 0, 0.5, 0.5], ["Pt", "1a", 0, 0, 0], ["N", "1b", 0.5, 0.5, 0.5]], "relaxed_in": "r²SCAN", "starting_structure": "a measured one from the Crystallography Open Database"}, "ground_state": {"method": "r²SCAN", "program": "dft", "energy_above_hull_meV_per_atom": 0, "magnetic_order": "antiferromagnetic"}, "notes_on_the_results": {"notes": ["The DFT code found the electrons' ground state again for the spectrum, with its own PAW datasets, at the structure that an earlier build had relaxed. The spectrum's ε₁ includes, at each photon energy, the part from the empty bands above those that are summed, and from the atoms' cores where their datasets allow that.", "The free electrons' plasma energy is 2.39 eV (2.8 along b, 2.8 along a and 1.1 along c). The plasmon is given for light polarised in the direction in which the crystal conducts best. That polarisation's ε₁ first rises through zero at 0.79 eV, but with an ε₂ of 39 that is too damped to count as a plasmon. That polarisation has no plasmon up to 24 eV.", "Up to 8 eV, the mean ε₂ of the transitions between bands has a local peak of 22 at 2.0 eV. For light polarised in the direction in which the crystal conducts best, the ε₂ of the transitions between bands is already over 1 at 0.3 eV, the lowest energy that is looked at, so no onset is given.", "At 633 nm, depending on the polarisation, the reflectance runs from 49 to 55%, a contrast of 5 points by the unrounded values.", "The absorption of a small sphere of it in water has no strong, clear peak between 0.5 and 5 eV, but rises to 60 μm² per μm³ by 5 eV. The sphere's plasmon needs ε₁ near −3.5 and a small ε₂.", "From 0.3 eV, the lowest energy that is looked at, to 0.79 eV, ε₁ is negative for one polarisation and positive for another, and that is the widest of several such stretches. But to count as hyperbolic it has to be larger in size than ε₂ in both, and no such range is 0.05 eV wide. Within that stretch it comes nearest at 0.48 eV, where ε is −22 + 76i along a and 17 + 13i along c.", "The order of its spins splits polarisations that the structure makes alike, so its contrast between polarisations and any hyperbolic range may owe something to that order, and aren't given as values.", "The remaining notes are on the crystal's structure and ground state.", "In its magnetic order, a distortion strains the crystal by up to 2.1% and shifts atoms by up to 0.03 Å, which is averaged out in the structure that is given."]}, "run_times": {"this_property": ["r²SCAN single point with independent-particle optics (10 atoms, 720 k-points, 83 empty bands, k·p interpolation between 180 of the k-points, spin-polarised): 85 s on 16 vCPUs (Intel Xeon)."]}}